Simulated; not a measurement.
{"material": "amorphous Al₆₇Ta₂₆Si₇ oxide", "family": "silicate, aluminate and oxynitride glasses", "design": {"Al": 67, "Mg": 0, "Sr": 0, "La": 0, "Y": 0, "Sc": 0, "Ta": 26, "Ti": 0, "nitrogen": 0}, "nominal_atomic_percent": {"Al": 23.97, "Ta": 9.3, "Si": 2.5, "O": 64.22}, "method": "A learned potential (a NEP fitted to r²SCAN) cooled 16 melts of about 398 atoms from 3244 K at 7 K/ps in LAMMPS. Anions were kept from pairing in the melts, and any percentage of N in the name is of the anions. The densities and neighbours are the potential's, at 300 K, over the 16 that stayed amorphous. The mean coordination counts the anions around a cation, which lie within 2.4 Å of Al, 2.1 Å of Si and 2.6 Å of Ta. The neighbours are counted in the same way. The rest are means over small cells, which the potential quenched faster. r²SCAN in the DFT code relaxed the atoms without spin, in a cell whose volume the potential had set, and HSE06 was run on the result. A gap lies between a cell's highest filled and lowest empty levels at Γ, so tail and defect states count. The formation energy is from the elements' crystals and O₂ and N₂ molecules, with no correction. The quench is many orders of magnitude faster than any real melt's, and the glass has no hydrogen or pores, so a deposited film may be denser or lighter. This composition may crystallise or unmix when it is really melted.", "check_against_measurements": {"summary": "This method's density was compared with 56 measurements on bulk silicate, aluminate and oxynitride glasses, of which 23 were new after the potential's last refit. It was 4% low on average and 11% low at worst, in the only glass with Ta, and a change between two glasses was off by 3.7% (root mean square). Only one glass had Ti, and every one with nitrogen also had Mg, Sr, Sc, Y or La. The number density is the same quantity over the known mean mass, so it has the same errors. No deposited film was compared, and nor was any gap, formation energy or coordination number.", "properties": {"density": {"bar": "met", "least_change_taken_as_resolved": "8%"}, "number density": {"bar": "met", "least_change_taken_as_resolved": "8%"}}}, "density_g_per_cm3": {"mean": 4.442, "standard_error": 0.012}, "atoms_per_nm3": {"mean": 78.05, "standard_error": 0.215}, "mean_coordination": {"mean": 4.704, "standard_error": 0.012}, "formation_energy_ev_per_atom": {"mean": -3.049, "standard_error": 0.005}, "r2scan_gap_ev": {"mean": 3.762, "standard_error": 0.13}, "hse06_gap_ev": {"mean": 4.941, "standard_error": 0.134}, "each_glass_density_g_per_cm3": [4.444, 4.478, 4.495, 4.439, 4.461, 4.439, 4.53, 4.393, 4.359, 4.375, 4.49, 4.402, 4.499, 4.466, 4.392, 4.408], "neighbours": {"Al": {"O": {"number": 4.469, "distance_angstrom": 1.824}}, "Si": {"O": {"number": 4.013, "distance_angstrom": 1.636}}, "Ta": {"O": {"number": 5.498, "distance_angstrom": 1.989}}}, "small_cells": {"asked": 6, "relaxed": 6, "with_hse06": 6, "whose_relaxation_ended_early": 0, "with_crystalline_order": 0}, "run_times": ["a learned potential's quench at 7 K/ps in LAMMPS, 4 melts to a run, 4 runs (397 to 402 atoms): 3,402 to 3,437 s each on 4 vCPUs (AMD EPYC).", "a learned potential's quench of 6 small cells in LAMMPS (78 atoms): 294 s on 4 vCPUs (AMD EPYC).", "r²SCAN relaxation, 6 runs (78 to 79 atoms): 15 to 103 s each on 16 vCPUs (AMD EPYC).", "r²SCAN single point, 6 runs (78 to 79 atoms): 5 to 10 s each on 16 vCPUs (AMD EPYC, Intel Xeon).", "HSE06 single point, 6 runs (78 to 79 atoms): 15 to 30 s each on 16 vCPUs (AMD EPYC)."]}